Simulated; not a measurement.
{"material": "amorphous SiO₂/largely crystalline HfO₂ with an oxide layer of 50% La and 50% Sr", "family": "dipole layers between amorphous silica and largely crystalline hafnia", "design": {"dopant": "La", "codopant": "Sr", "share": 50}, "added_cations_1e14_per_cm2": {"La": 3.63, "Sr": 3.63}, "method": "Learned potentials made this structure. NEP89 quenched the two films, and PET-MAD relaxed them, and then, with every mass set to 25 u, melted the middle of the stack at 5000 K, held it at 3200 K for 4.5 ps, cooled it to 1400 K in 9 ps and then to 100 K, and relaxed it. r²SCAN at 500 eV (PAW, Γ point, dipole correction) then relaxed it for up to 12 steps, towards 0.12 eV/Å. Atoms tagged 0 stayed where the potentials put them, and those tagged 2 moved as one body. The undoped stacks' and crystalline oxides' values were calculated beforehand in the DFT code, with the same PAW files. A threshold shift is the vacuum step of a blank, which is the same stack with a layer of HfO₂, less this stack's.", "check_against_measurements": "This method missed its check: for six elements, differences between mean shifts were 0.32 V off, where 0.25 was allowed and predicting no change gives 0.44. That supports a large change's direction, and not its size. The other quantities are unchecked. Measured with Sr alone, in other stacks: the most negative of five caps of unknown dose (Kirsch et al., Applied Physics Letters, 2008), whose shifts were 0.25 to 0.6 V in size (Sivasubramani et al., VLSI Symposium 2007).", "limits": "There is no silicon channel, gate metal or fixed charge, and the layer was put at the interface by hand. The potentials have no explicit long-range electrostatics. PET-MAD's energies favour large dipoles more than r²SCAN's do, so it probably exaggerates differences between layers. The slab's free faces can set its gap. The melt's height is fixed by an assumed volume for each oxide, which the added thickness mostly repeats.", "note": "This is one small glass. Its step scatters from glass to glass by 0.6 to 1.2 V, depending on the layer, so only the mean of many is a prediction. A state's shares are as the DFT code divides it among the atoms, and another division would give other shares.", "zero_of_the_shifts": "The blank only adds HfO₂ to HfO₂, which should shift nothing, yet its vacuum step lies 0.26 ± 0.05 V from that of the stack with no layer, for an unknown cause. So the zero of these shifts is unsure by about that much, and those from the blank were mostly more negative than the measured ones.", "threshold_shift_of_all_cells_V": {"mean": -0.976, "standard_error": 0.083, "cells": 127, "mean_from_the_stack_with_no_layer": -0.716}, "r2SCAN": {"vacuum_step_hafnia_less_silica_eV": -1.087, "slab_gap_eV": 4.52, "highest_filled_state_shares": {"Si": 0.0, "O": 0.94, "Hf": 0.03, "Sr": 0.01, "La": 0.03}, "lowest_empty_state_shares": {"Si": 0.0, "O": 0.4, "Hf": 0.6, "Sr": 0.0, "La": 0.0}, "threshold_shift_V": -0.935, "largest_force_left_eV_per_angstrom": 0.12, "dopants": {"La": {"effective_coordination_number": 5.17, "oxygen_bond_angstrom": 2.395, "share_of_its_oxygens_on_Si": 0.3, "share_of_its_oxygens_on_Hf": 0.7}, "Sr": {"effective_coordination_number": 4.65, "oxygen_bond_angstrom": 2.497, "share_of_its_oxygens_on_Si": 0.38, "share_of_its_oxygens_on_Hf": 0.69}}, "Si_O_Si_bridges": 43, "oxygens_on_one_Si": 10, "O_O_bonds": 0}, "structure_from_the_learned_potentials": {"cell_angstrom": [10.5, 10.5, 30.0], "elements": "Si O Si O Si O Si Si O O O Si O Si O O O Si O O O O Si O Si O O O O Si O O O O O O Si Si Si Si Si O O O O O Si O O O O O O O O O Si O O O Si Si O O O Si O Si O O Si Si O O Hf Hf O O Hf O Hf O O O O Hf Hf O Hf O Hf O O Hf O O O O O Hf O Hf O O O O Hf O O O O Hf O O Hf O O Hf Hf O O Hf O Hf Hf O Hf O O O Hf O O O Hf O O O O O O Hf Hf O O Sr La O O O O O La O O La Sr Sr La O Sr O", "tags": "010100001111110111111101100110010010111010000111100000100001010011010010121221122121122112221112211121211111221211112211122212121221221222121222111111111111111111", "positions_angstrom": [[3.743, 9.258, 7.583], [5.052, 3.688, 11.219], [0.996, 9.025, 6.741], [3.895, 1.357, 11.178], [5.669, 6.847, 7.749], [3.729, 0.395, 7.796], [1.188, 6.043, 6.422], [9.689, 3.949, 6.19], [7.305, 10.116, 12.282], [1.705, 8.097, 12.697], [10.128, 6.51, 12.075], [8.734, 1.148, 9.616], [1.248, 7.347, 10.256], [1.58, 4.091, 11.128], [6.398, 7.084, 9.174], [7.576, 8.877, 14.939], [0.855, 2.671, 17.526], [9.55, 5.516, 13.202], [0.286, 4.491, 10.196], [8.965, 10.182, 10.184], [5.923, 7.438, 13.238], [1.465, 3.008, 12.322], [3.985, 4.706, 6.543], [9.15, 1.587, 13.546], [5.593, 3.385, 12.692], [5.349, 4.508, 5.617], [6.988, 3.467, 7.451], [8.858, 2.212, 10.829], [1.928, 0.145, 13.303], [10.188, 5.199, 8.856], [9.614, 4.097, 7.818], [10.007, 9.486, 12.416], [8.946, 6.193, 9.14], [3.477, 3.138, 6.782], [2.054, 5.491, 11.884], [4.702, 2.614, 8.863], [6.712, 6.084, 12.811], [6.06, 8.451, 14.606], [4.063, 2.707, 10.348], [4.295, 1.884, 7.479], [8.69, 2.586, 12.41], [2.595, 9.152, 6.433], [4.532, 5.652, 7.793], [8.241, 4.316, 5.485], [0.747, 9.041, 8.352], [2.697, 3.561, 10.095], [1.186, 6.844, 11.789], [8.148, 8.004, 10.993], [0.007, 5.624, 14.447], [8.18, 1.117, 6.447], [0.695, 7.567, 6.074], [9.844, 1.242, 8.456], [0.072, 10.287, 6.253], [0.232, 5.026, 5.604], [1.643, 9.848, 10.782], [2.716, 5.594, 6.018], [6.854, 4.629, 6.3], [5.634, 1.477, 6.666], [7.288, 1.22, 8.858], [7.047, 2.677, 12.714], [9.772, 1.103, 6.805], [8.586, 9.465, 11.572], [5.046, 8.304, 7.246], [3.22, 8.6, 8.976], [7.111, 5.774, 11.274], [7.722, 6.752, 10.084], [6.85, 6.189, 6.809], [1.697, 8.738, 9.597], [0.929, 5.877, 8.033], [10.278, 2.436, 6.006], [1.135, 9.627, 12.344], [7.044, 1.832, 7.361], [6.398, 2.712, 19.348], [3.018, 2.992, 22.502], [5.444, 1.204, 18.342], [1.769, 6.484, 24.089], [5.872, 4.739, 24.512], [9.806, 5.264, 16.961], [3.073, 10.073, 20.244], [0.622, 4.735, 24.515], [1.77, 2.986, 24.089], [6.554, 10.403, 19.292], [8.267, 2.986, 22.503], [1.635, 4.082, 19.944], [4.326, 6.191, 18.567], [9.681, 8.234, 22.984], [7.019, 2.987, 24.089], [6.929, 8.073, 20.624], [2.656, 2.142, 13.692], [0.625, 8.235, 24.509], [4.432, 8.238, 22.984], [5.546, 9.988, 22.699], [0.426, 6.384, 19.29], [5.471, 4.587, 18.795], [5.764, 4.877, 13.389], [0.624, 1.237, 24.512], [8.266, 6.49, 22.502], [9.531, 8.245, 20.828], [8.968, 1.246, 20.81], [8.013, 9.775, 20.433], [3.065, 4.74, 24.461], [8.245, 6.578, 20.411], [0.295, 6.483, 22.699], [0.161, 7.913, 16.727], [6.108, 1.158, 16.555], [3.989, 8.349, 20.747], [1.042, 6.268, 15.999], [1.471, 9.164, 19.307], [0.297, 2.987, 22.698], [3.016, 9.986, 22.501], [5.131, 9.72, 14.178], [9.682, 4.735, 22.986], [3.935, 10.281, 18.389], [6.954, 5.069, 20.045], [2.555, 3.036, 16.737], [9.151, 9.831, 18.738], [8.316, 1.24, 24.46], [1.768, 9.985, 24.086], [0.184, 4.466, 18.546], [4.338, 1.206, 20.806], [8.355, 7.212, 18.481], [9.682, 1.237, 22.985], [5.874, 1.237, 24.514], [7.018, 6.488, 24.088], [8.055, 3.186, 20.402], [3.066, 8.237, 24.459], [10.327, 8.179, 18.658], [3.066, 1.239, 24.454], [9.361, 4.768, 20.862], [8.313, 4.738, 24.457], [4.432, 4.738, 22.985], [9.233, 3.085, 18.858], [8.317, 8.237, 24.461], [8.266, 9.988, 22.503], [3.095, 2.865, 20.426], [5.546, 2.987, 22.7], [3.017, 6.487, 22.502], [5.875, 8.24, 24.511], [6.301, 4.977, 17.046], [0.293, 9.986, 22.699], [2.625, 7.187, 15.407], [4.434, 1.237, 22.983], [7.02, 9.987, 24.09], [5.545, 6.489, 22.697], [3.961, 2.948, 18.33], [5.558, 8.251, 18.593], [8.019, 6.45, 16.352], [1.971, 5.002, 17.287], [1.817, 1.249, 20.354], [5.54, 7.695, 15.938], [8.073, 6.064, 13.719], [9.283, 4.075, 12.583], [7.231, 0.708, 14.545], [2.617, 1.379, 15.604], [4.659, 2.45, 13.612], [2.662, 6.388, 20.129], [3.088, 9.499, 15.648], [4.37, 5.64, 15.507], [0.051, 1.086, 18.97], [4.252, 4.538, 20.772], [4.897, 9.824, 11.7], [2.638, 3.832, 14.899]]}, "structure_after_r2SCAN": {"cell_angstrom": [10.5, 10.5, 30.0], "elements": "Si O Si O Si O Si Si O O O Si O Si O O O Si O O O O Si O Si O O O O Si O O O O O O Si Si Si Si Si O O O O O Si O O O O O O O O O Si O O O Si Si O O O Si O Si O O Si Si O O Hf Hf O O Hf O Hf O O O O Hf Hf O Hf O Hf O O Hf O O O O O Hf O Hf O O O O Hf O O O O Hf O O Hf O O Hf Hf O O Hf O Hf Hf O Hf O O O Hf O O O Hf O O O O O O Hf Hf O O Sr La O O O O O La O O La Sr Sr La O Sr O", "tags": "010100001111110111111101100110010010111010000111100000100001010011010010121221122121122112221112211121211111221211112211122212121221221222121222111111111111111111", "positions_angstrom": [[3.743, 9.258, 7.583], [4.96, 3.634, 11.23], [0.996, 9.025, 6.741], [3.866, 1.275, 11.134], [5.669, 6.847, 7.749], [3.729, 0.395, 7.796], [1.188, 6.043, 6.422], [9.689, 3.949, 6.19], [7.266, 10.079, 12.22], [1.609, 7.968, 12.688], [10.074, 6.375, 11.956], [8.729, 1.04, 9.604], [1.286, 7.262, 10.227], [1.532, 3.977, 11.092], [6.398, 7.084, 9.174], [7.378, 8.694, 14.844], [0.435, 2.219, 17.303], [9.483, 5.382, 13.083], [0.253, 4.429, 10.164], [8.871, 10.02, 10.071], [5.848, 7.307, 13.015], [1.393, 2.866, 12.245], [3.985, 4.706, 6.543], [9.03, 1.505, 13.648], [5.532, 3.265, 12.678], [5.349, 4.508, 5.617], [6.988, 3.467, 7.451], [8.888, 1.994, 10.888], [1.817, 0.016, 13.284], [10.188, 5.199, 8.856], [9.614, 4.097, 7.818], [9.934, 9.4, 12.357], [8.946, 6.193, 9.14], [3.477, 3.138, 6.782], [2.02, 5.372, 11.859], [4.702, 2.614, 8.863], [6.674, 5.952, 12.702], [5.893, 8.24, 14.436], [4.016, 2.645, 10.332], [4.295, 1.884, 7.479], [8.602, 2.426, 12.436], [2.595, 9.152, 6.433], [4.532, 5.652, 7.793], [8.241, 4.316, 5.485], [0.747, 9.041, 8.352], [2.642, 3.469, 10.043], [1.143, 6.719, 11.748], [8.064, 7.895, 11.054], [0.015, 5.398, 14.265], [8.18, 1.117, 6.447], [0.695, 7.567, 6.074], [9.844, 1.242, 8.456], [0.072, 10.287, 6.253], [0.232, 5.026, 5.604], [1.6, 9.76, 10.782], [2.716, 5.594, 6.018], [6.854, 4.629, 6.3], [5.634, 1.477, 6.666], [7.288, 1.22, 8.858], [6.943, 2.489, 12.638], [9.772, 1.103, 6.805], [8.522, 9.384, 11.519], [5.046, 8.304, 7.246], [3.22, 8.6, 8.976], [7.08, 5.617, 11.173], [7.701, 6.682, 10.079], [6.85, 6.189, 6.809], [1.689, 8.677, 9.591], [0.929, 5.877, 8.033], [10.278, 2.436, 6.006], [1.057, 9.501, 12.321], [7.044, 1.832, 7.361], [5.994, 2.244, 19.216], [2.57, 2.503, 22.357], [5.022, 0.736, 18.253], [1.321, 5.995, 23.944], [5.424, 4.25, 24.367], [9.445, 4.797, 16.728], [2.651, 9.579, 20.091], [0.175, 4.246, 24.37], [1.322, 2.497, 23.944], [6.122, 9.923, 19.18], [7.819, 2.497, 22.358], [1.186, 3.538, 19.746], [3.934, 5.715, 18.422], [9.233, 7.745, 22.839], [6.571, 2.498, 23.944], [6.517, 7.599, 20.497], [2.561, 1.976, 13.638], [0.177, 7.746, 24.364], [3.984, 7.749, 22.839], [5.098, 9.499, 22.554], [-0.038, 5.913, 19.138], [5.083, 4.119, 18.658], [5.78, 4.751, 13.372], [0.177, 0.748, 24.366], [7.818, 6.0, 22.357], [9.105, 7.776, 20.683], [8.568, 0.772, 20.665], [7.593, 9.316, 20.297], [2.618, 4.251, 24.316], [7.813, 6.093, 20.281], [-0.153, 5.994, 22.554], [-0.393, 7.47, 16.618], [5.746, 0.69, 16.493], [3.559, 7.859, 20.597], [0.733, 5.958, 15.988], [1.054, 8.68, 19.162], [-0.151, 2.498, 22.553], [2.568, 9.497, 22.356], [4.965, 9.502, 14.011], [9.234, 4.246, 22.84], [3.522, 9.796, 18.228], [6.533, 4.587, 19.937], [2.178, 2.707, 16.675], [8.728, 9.398, 18.602], [7.868, 0.751, 24.315], [1.32, 9.496, 23.941], [-0.276, 4.008, 18.376], [3.913, 0.724, 20.637], [7.916, 6.757, 18.363], [9.234, 0.748, 22.84], [5.426, 0.748, 24.369], [6.57, 5.998, 23.942], [7.645, 2.706, 20.258], [2.619, 7.748, 24.314], [9.889, 7.742, 18.565], [2.618, 0.749, 24.309], [8.947, 4.28, 20.707], [7.865, 4.249, 24.312], [3.984, 4.249, 22.84], [8.781, 2.61, 18.674], [7.869, 7.748, 24.316], [7.818, 9.499, 22.358], [2.667, 2.388, 20.293], [5.098, 2.498, 22.555], [2.569, 5.998, 22.357], [5.427, 7.75, 24.366], [5.927, 4.58, 16.931], [-0.155, 9.497, 22.554], [2.336, 6.949, 15.618], [3.986, 0.748, 22.838], [6.572, 9.498, 23.945], [5.098, 6.0, 22.552], [3.569, 2.504, 18.229], [5.163, 7.765, 18.475], [7.692, 6.085, 16.219], [1.568, 4.627, 17.274], [1.404, 0.753, 20.207], [5.329, 7.376, 15.685], [8.038, 5.998, 13.607], [9.138, 3.946, 12.5], [7.101, 0.509, 14.569], [2.539, 1.133, 15.526], [4.552, 2.406, 13.617], [2.24, 5.888, 19.954], [2.996, 9.262, 15.562], [4.07, 5.346, 15.413], [-0.351, 0.659, 18.819], [3.81, 4.067, 20.634], [4.922, 9.713, 11.556], [2.362, 3.589, 14.872]]}, "run_times": ["melt and quench of 2 cells with the learned potential PET-MAD, 64 runs (162 atoms): 2,197 to 5,242 s each on 4 vCPUs (AMD EPYC, Intel Xeon).", "r²SCAN relaxation, 128 runs (162 atoms): 117 to 1,333 s each on 16 vCPUs (AMD EPYC, Intel Xeon).", "HSE06 single point, 4 runs (162 atoms): 443 to 691 s each on 16 vCPUs (AMD EPYC)."]}